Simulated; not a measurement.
{"formula": "Ba3InSe4Br", "space_group": "I4/mcm", "property": "point defect", "of": {"defect": "interstitial H"}, "method": {"name": "HSE06 supercell at one k-point, with the atoms held where r²SCAN+rVV10 left them after a search in PBEsol, and corrected for its size", "program": "VASP 6.6.1, with our DFT code for the band gap and the permittivities, and pydefect 0.10.1 for the correction", "known_error": "Hydrogen's levels were 0.09 eV from measured ones on average in eight semiconductors, though in wide gaps it came out deep where a shallow state is also seen."}, "notes": ["Charges from +1 to −1 were calculated, in a supercell of 54 atoms whose images lie 9.7 Å apart. There, at one mean-value k-point, away from Γ, VASP relaxed eleven defect structures with PBEsol, and then, with r²SCAN+rVV10, the best at each charge that the defect held. A relaxation stops, often at its first step in the second functional, once it is predicted to gain under 4 meV more in the first or 8 meV in the second, and that gain is counted. One that runs out of steps may have up to 50 meV left. The size correction (after Kumagai and Oba) uses a static permittivity of 16 to 20 by axis.", "Only its likeliest places were calculated, so a lower one may have been missed. Only the nearest neighbours are listed, so longer bonds may be left out.", "The remaining notes are on the crystal's structure and ground state.", "The gap in r²SCAN+rVV10 is typically 20 to 30% too narrow, by our tests."], "caution": "Some of these results are doubtful; see the notes after them.", "values": {"host_band_gap_eV": 3.15, "stable_charges": [1, -1], "transition_levels": [{"charges": "+1/-1", "above_valence_band_eV": 2.01, "below_conduction_band_eV": 1.14}]}, "structure": {"cell": {"a": 8.663, "c": 14.992}, "sites": [["Ba", "4a", 0, 0, 0.25], ["Ba", "8h", 0.1506, 0.6506, 0], ["In", "4b", 0, 0.5, 0.25], ["Se", "16l", 0.1614, 0.6614, 0.3578], ["Br", "4c", 0, 0, 0]], "relaxed_in": "r²SCAN+rVV10", "starting_structure": "a calculated one from the Open Quantum Materials Database"}, "ground_state": {"method": "r²SCAN+rVV10", "program": "our DFT code", "energy_above_hull_meV_per_atom": 0, "magnetic_order": "none"}, "notes_on_the_results": {"notes": ["VASP then ran HSE06 on four of the defect's structures and on the perfect cell, with the atoms held. Those are the states that were stable in r²SCAN or might become so, and the hybrid hasn't tested any other charge. The valence-band top is the perfect cell's highest level, moved by r²SCAN's step from its k-point to the true top, and the gap of 3.1 eV is HSE06's by our DFT code.", "As the Fermi level rises through the gap, the defect's charge goes from +1 to −1. (+1/−1) lies 2.01 eV above the valence-band top and 1.14 eV below the conduction-band bottom. It takes more than one electron at once (negative U), and there the charge 0 lies 0.78 eV higher.", "Counting from the valence-band top, the study from r²SCAN+rVV10's energies, in the same gap, has (+1/−1) at 1.96 eV.", "At a charge of +1, it has 2 Se at 1.71 to 1.82 Å. At a charge of −1, it has 1 In at 1.86 Å and 2 Ba at 2.62 Å, and one Se atom has moved 0.8 Å away from it.", "HSE06 often makes so wide a gap too narrow, by a few tenths of an eV or, in the widest, by over 2 eV, so levels may lie further from one edge or both than is given, and one just inside the true gap may be missed."]}, "run_times": {"this_property": ["Our DFT code, r²SCAN single point, 2 runs (18 atoms): 13 s (16 k-points) and 21 s (75 k-points) on 4 vCPUs (AMD EPYC).", "Our DFT code, r²SCAN single point with band energies (18 atoms, 16 k-points, bands at 37 k-points): 15 s on 16 vCPUs (AMD EPYC).", "Our DFT code, r²SCAN single point with band energies, 2 runs (18 atoms, 16 k-points): 19 s (bands at 6 k-points) and 26 s (bands at 13 k-points) on 4 vCPUs (AMD EPYC).", "Our DFT code, HSE06 single point with band energies (18 atoms, 16 k-points, bands at 2 k-points): 2.0 min on 16 vCPUs (Intel Xeon).", "Our DFT code, r²SCAN single point with band energies (18 atoms, 32 k-points, bands at 4 k-points): 9 s on 4 vCPUs (AMD EPYC).", "Our DFT code, r²SCAN DFPT Γ-point phonons, permittivity and Born charges with their ground state (18 atoms, 32 k-points, further k-points of its own for the field's response): 92 s on 16 vCPUs (Intel Xeon).", "pydefect, finite-size charge corrections, 20 runs: 2 to 4 s each on 4 vCPUs (AMD EPYC), summing to 50 s.", "Its runs, timed or not, include those on the perfect crystal, and the semilocal search for the defect's structures."]}}